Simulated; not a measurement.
{"formula": "CaCuGa", "space_group": "C2/m", "property": "electric field gradients and quadrupole couplings", "method": {"name": "r²SCAN", "program": "dft", "known_error": "In our tests on 74 crystals, 83 quadrupole couplings of various elements lay typically 10% from the measured ones, and within 25% four times in five, though small ones can be far off."}, "notes": ["The gradients are for atoms at rest. Vzz is the tensor's principal value of largest size. A coupling is the size of eQVzz/h, for the isotope's tabulated quadrupole moment Q (Stone, IAEA, INDC(NDS)-0833, 2021)."], "caution": "Some of these results are doubtful; see the notes after them.", "structure": {"cell": {"a": 10.057, "b": 4.419, "c": 7.211, "beta": 133.01}, "sites": [["Ca", "4i", 0.0555, 0, 0.3099], ["Cu", "4i", 0.3351, 0, 0.2667], ["Ga", "4i", 0.3304, 0, 0.8968]], "relaxed_in": "r²SCAN", "starting_structure": "a calculated one from the Materials Project"}, "values": {"sites": {"Ca": {"Vzz_1e21_V_per_m2": 0.94, "asymmetry": 0.36, "isotope": "43Ca", "quadrupole_coupling_size_MHz": 0.924, "highest_NQR_line_MHz": 0.196}, "Cu": {"Vzz_1e21_V_per_m2": 2.59, "asymmetry": 0.8, "Vzz_axis": "at 72° to its shortest bond (to Ga)", "isotope": "63Cu", "quadrupole_coupling_size_MHz": 13.8, "highest_NQR_line_MHz": 7.58}, "Ga": {"Vzz_1e21_V_per_m2": 4.12, "asymmetry": 0.16, "isotope": "69Ga", "quadrupole_coupling_size_MHz": 17.0, "highest_NQR_line_MHz": 8.56}}}, "ground_state": {"method": "r²SCAN", "program": "dft", "energy_above_hull_meV_per_atom": 23, "magnetic_order": "none"}, "notes_on_the_results": {"notes": ["By Löwdin's projections, Cu's d orbitals hold 9.73 electrons, and dxy + dx²−y² − (dxz + dyz)/2 − dz² is 0.00, with z along the axis of Vzz. These counts move charge from anions to cations, so they compare only between sites with like neighbours, and to about 0.03 electron. A positive imbalance makes Vzz more positive, but uneven p orbitals, which aren't counted, often outweigh it.", "At Ca and Ga, a coarser mesh of k-points may change the gradient by up to a quarter, or by 0.04 × 10²¹ V/m² where it is small.", "Where the asymmetry is near 1, Vzz's sign and axis say little.", "The remaining notes are on the crystal's structure and ground state.", "The crystal lies 23 meV per atom above another structure of this formula, one built by analogy with a form of EuCuGa, in space group Imm2."]}, "run_times": {"this_property": ["r²SCAN single point with electric field gradients, 2 runs (6 atoms): 19 s (1,620 k-points) and 37 s (3,600 k-points) on 16 vCPUs (Intel Xeon).", "r²SCAN single point (6 atoms, 768 k-points): 51 s on 4 vCPUs (Intel Xeon).", "Together these used 18 vCPU-minutes."]}}